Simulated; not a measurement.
{"material": "amorphous Si₉₀H₁₀ at 2.382 g/cm³", "nominal_atomic_percent": {"H": 10.0, "Si": 90.0}, "how_its_cells_were_made": "Learned potentials (NEPs) cooled 6 melts of about 107 atoms (starting temperature 1900 to 2200 K) at 4.2 to 300 K/ps, at the stated density. Of several coolings of each, the amorphous one of lowest energy was annealed by the learned potential PET-MAD. The amorphous ones were 2 from NEP89 and 4 from the NEP fitted to PBEsol. VASP, in r²SCAN+rVV10 without spin, then relaxed each glass's atoms at 0 K. Springs hindered gas molecules from forming while it was hot. The density is an input. So fast a quench leaves far more dangling bonds than a real film has, and the composition may really crystallise or unmix.", "cell": "Number 1 of 6. One cell's values scatter about the glass's.", "atoms_in_the_cell": {"H": 10, "Si": 95}, "structure": {"method": "A learned potential's quench, last relaxed in r²SCAN+rVV10 by our DFT code.", "cubic_cell_side_angstrom": 12.313, "positions_angstrom": {"H": [[0.09, 8.91, 4.7], [9.1, 1.13, 5.94], [4.9, 9.25, 6.36], [8.17, 10.59, 3.31], [7.96, 7.33, 2.23], [10.15, 7.6, 5.33], [10.24, 5.54, 5.45], [9.83, 4.83, 10.08], [1.81, 11.55, 7.58], [0.07, 5.18, 6.76]], "Si": [[5.18, 8.84, 4.95], [7.17, 4.21, 2.68], [3.73, 3.66, 10.16], [2.6, 0.73, 1.86], [2.0, 6.75, 7.18], [12.14, 11.75, 0.39], [8.71, 3.85, 10.24], [1.28, 0.26, 3.76], [11.67, 7.1, 2.21], [9.17, 8.39, 4.52], [3.12, 11.66, 4.86], [0.52, 5.54, 3.6], [0.08, 10.75, 2.57], [11.36, 0.41, 4.64], [5.29, 8.46, 8.8], [11.57, 8.99, 11.59], [4.34, 4.9, 5.22], [4.77, 2.64, 4.74], [1.25, 8.7, 9.34], [10.4, 2.63, 1.65], [8.37, 1.13, 4.63], [7.83, 8.06, 0.93], [6.48, 11.88, 7.34], [2.45, 5.27, 8.98], [3.11, 10.6, 11.15], [8.44, 10.05, 5.92], [9.64, 9.53, 0.72], [1.65, 6.27, 12.23], [2.32, 6.2, 4.96], [5.2, 2.68, 8.7], [8.66, 2.79, 8.17], [1.99, 3.87, 2.56], [8.75, 11.24, 2.1], [5.38, 10.58, 1.62], [8.0, 6.49, 7.02], [3.12, 8.74, 7.82], [7.1, 7.38, 4.95], [0.05, 9.57, 6.06], [2.15, 10.47, 6.59], [10.17, 6.87, 8.02], [7.0, 11.68, 5.1], [10.08, 11.61, 8.41], [5.19, 10.92, 3.92], [5.76, 3.11, 1.18], [0.64, 2.05, 8.78], [2.61, 7.14, 10.4], [0.38, 4.32, 9.63], [5.45, 4.58, 7.33], [5.93, 5.85, 3.7], [12.19, 4.83, 11.86], [7.06, 11.77, 0.62], [3.97, 2.42, 2.58], [11.29, 2.62, 5.32], [10.63, 9.1, 2.82], [1.25, 1.3, 0.1], [10.35, 5.83, 0.67], [12.25, 7.88, 7.61], [9.9, 0.74, 2.9], [8.64, 6.69, 11.64], [2.02, 2.83, 6.93], [4.54, 0.56, 7.97], [0.81, 8.14, 0.82], [10.57, 11.09, 6.18], [2.0, 9.43, 2.32], [4.52, 7.0, 2.25], [8.92, 9.83, 9.44], [6.93, 5.36, 10.72], [4.1, 0.16, 10.18], [9.98, 7.86, 10.12], [0.31, 3.13, 1.08], [1.22, 2.62, 4.73], [11.85, 0.11, 9.63], [8.07, 0.61, 8.61], [7.09, 1.64, 0.04], [5.56, 8.44, 0.73], [7.1, 3.0, 4.65], [3.5, 1.26, 6.1], [7.65, 4.19, 6.59], [11.37, 4.94, 7.85], [3.32, 5.39, 1.14], [0.75, 10.66, 10.63], [9.46, 4.57, 2.43], [6.34, 1.19, 10.2], [10.89, 2.72, 7.58], [7.13, 9.74, 7.97], [4.96, 4.6, 11.92], [2.42, 1.77, 10.47], [10.35, 0.29, 11.43], [3.22, 10.97, 1.11], [3.23, 8.06, 3.86], [6.27, 6.34, 8.65], [10.77, 4.67, 4.36], [4.4, 8.62, 10.96], [9.29, 2.3, 11.95], [8.65, 10.97, 11.43]]}}, "density": {"method": "It's an input.", "g_per_cm3": 2.38}, "pressure": {"method": "The static pressure at that density, in r²SCAN+rVV10 by our DFT code.", "known_error": "It was within 1.5 GPa of VASP's in 19 films. It depends on the quench, and isn't a prediction of a deposited film's stress.", "gpa": 3.4}, "thermal_conductivity": {"method": "Calculated by the harmonic theory of Allen and Feldman, in r²SCAN+rVV10 without spin, by our plane-wave PAW DFT code. That relaxed the cell's atoms again at its volume, to 0.003 eV/Å, and found its force constants by perturbation theory, at 500 eV and the k-point (¼, ¼, ¼). They were interpolated to 4×4×4 wavevectors. The long-ranged forces of the Born charges are left out in this cell, where the filled and empty levels at that k-point, which may be a defect's, lie within 0.5 eV, and the levels there are smeared by 0.05 eV. A mode's diffusivity sums its couplings to the others by the heat flux, and we gave that sum's delta function a Gaussian's standard deviation of 1.1 meV, which is four spacings of the lower half of the modes. The modes have Bose–Einstein statistics, and the structure is frozen at every temperature. Anharmonicity, the long free paths of sound waves, any electrons' heat and a film's interfaces are left out.", "known_error": "It failed its check, and can read far too low. For 17 films of silicon nitride, silicon and carbon at room temperature, it gave a median 0.7 of the measured value, and 0.4 to 1.0 for eight in ten. It told them apart no better than one constant does. Hydrogenated silicon came out at a third of the measured value, and a bulk diamond-like carbon at under a tenth. Three carbon films read 0.8 to 1.5 at room temperature, and 0.4 to 0.9 at 100 K.", "cautions": ["Some of these results are doubtful; see the notes after them."], "at_300_k_w_per_m_k": 0.72, "along_x_y_and_z_at_300_k_w_per_m_k": [0.785, 0.668, 0.707], "by_temperature_w_per_m_k": {"100 K": 0.442, "150 K": 0.572, "200 K": 0.647, "250 K": 0.692, "300 K": 0.72, "400 K": 0.751, "500 K": 0.767, "600 K": 0.776}, "notes_on_the_results": {"cautions": ["In this cell, halving or doubling the Gaussian changes the value at 100 K by 15%."]}}, "run_times": ["r²SCAN+rVV10 relaxation, perturbation theory and Allen–Feldman sums in our DFT code (105 atoms): 1,507 s on 16 vCPUs (AMD EPYC)."]}